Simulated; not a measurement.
{"formula": "Mn3Fe", "space_group": "Pmm2", "property": "plasma frequency and Fermi velocity", "method": {"name": "r²SCAN", "program": "The DFT code and BoltzTraP2 26.3.1", "known_error": "In our tests on 28 metals, its plasma frequencies missed the measured ones by 13% in the median and were mostly too high, most of all in the magnets Fe and FeSn, at 1.7 and 2.6 times the measured."}, "notes": ["BoltzTraP2 interpolated the bands from 780 irreducible k-points. The sums over the Fermi surface are at 300 K, without spin–orbit coupling. The plasma frequency is Drude's, unscreened. All electrons are taken to have one mean free path λ, which isn't calculated. Correlations that make electrons heavier are left out.", "These are the figures of the magnetic order that is given, and can change much with that order.", "The remaining notes are on the crystal's structure and ground state.", "r²SCAN puts the magnetic metals Cr, Fe and Co too low in energy beside many of their compounds, so one that has been made can seem unstable, most of all where that element is among its competing phases.", "r²SCAN can give a metal moments that are too large, or that the real one lacks, and can choose the wrong order.", "r²SCAN's large moments on Mn made several metals' volumes over 5% too large in our tests."], "structure": {"cell": {"a": 2.653, "b": 4.378, "c": 4.77}, "sites": [["Mn", "1a", 0, 0, 0], ["Mn", "1b", 0, 0.5, 0.3153], ["Mn", "1c", 0.5, 0, 0.5057], ["Fe", "1d", 0.5, 0.5, 0.8268]], "relaxed_in": "r²SCAN", "starting_structure": "a calculated one from the Alexandria database"}, "values": {"plasma_frequency_eV": 2.81, "rms_fermi_velocity_1e5_m_per_s": 2.58, "resistivity_times_mean_free_path_1e-16_ohm_m2": 17.8, "lowest_plasma_frequency_eV": 1.61, "highest_plasma_frequency_eV": 3.37, "resistivity_times_mean_free_path_along_best_axis_1e-16_ohm_m2": 13.0, "resistivity_times_mean_free_path_along_worst_axis_1e-16_ohm_m2": 42.5}, "ground_state": {"method": "r²SCAN", "program": "dft", "energy_above_hull_meV_per_atom": 102, "magnetic_order": "antiferromagnetic"}, "notes_on_the_results": {"notes": ["The plasma frequency is 3.37 eV along a, 3.13 along b and 1.61 along c, with a root mean square of 2.81. On their own k-mesh, these sums have 0.63 states per eV and atom at the Fermi level.", "The resistivity times λ is 13.0 × 10⁻¹⁶ Ω m² along a, 14.8 along b and 42.5 along c, with a harmonic mean of 17.8.", "The remaining notes are on the crystal's structure and ground state.", "Another structure of this formula, one built by analogy with a form of FeNi₃, in space group P4/mmm, lies 53 meV per atom below the crystal."]}, "run_times": {"this_property": ["r²SCAN single point with band energies, 6 runs (8 atoms, 792 k-points, spin-polarised): from 15 s (bands at 125 k-points) to 30 s (bands at 320 k-points) on 16 vCPUs (AMD EPYC), summing to 2.2 min.", "BoltzTraP2, band interpolation and Boltzmann transport, 3 runs (8 atoms, 12 bands): from 5 s (125 irreducible k-points) to 10 s (780 irreducible k-points) on 4 vCPUs (AMD EPYC), summing to 21 s.", "Together these used 37 vCPU-minutes."]}}